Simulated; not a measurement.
{"formula": "NH4ReCl6", "space_group": "C2/c", "property": "electric field gradients and quadrupole couplings", "method": {"name": "r²SCAN+rVV10", "program": "dft", "known_error": "In our tests on 74 crystals, none a known magnet or with a U, 83 quadrupole couplings lay typically 10% from the measured ones, but small ones can be far off, and in four salts with nearly degenerate d orbitals Fe's Mössbauer splittings were mostly 1.6 to 3 times too large."}, "notes": ["The gradients are for atoms at rest. Vzz is the tensor's principal value of largest size. A coupling is the size of eQVzz/h, for the isotope's tabulated quadrupole moment Q (Stone, IAEA, INDC(NDS)-0833, 2021). A site's number counts its element's sites in the structure's order. The gradients are calculated with harder PAW data than usual, which can change the gradients at elements other than Re by about a tenth.", "Spin–orbit coupling is left out, which can move the gradients at and beside Re. In our tests it moved some heavy elements' by next to nothing, and Bi's in Bi₂Se₃ by over half.", "The gradients are those of the magnetic state, whose order, uneven filling of the orbitals or slight distortion can give a site a gradient or an asymmetry that the structure's symmetry forbids. Where it makes a site's atoms differ, the largest is given. An NQR line leaves out the hyperfine field of that order, which would split it.", "Our tests had no ²H, and no ¹⁴N in a molecule. Where water or a CH₃, NH₃ or NH₄ group turns, a measured coupling is an average, and can be far smaller.", "The remaining notes are on the crystal's structure and ground state.", "Without a U, r²SCAN+rVV10 can turn an insulating oxide or halide with moments into a metal.", "The magnetic orders were compared without spin–orbit coupling, which is strong on Re, and can change which is lowest.", "r²SCAN+rVV10 can give a metal moments that are too large, or that the real one lacks, and can choose the wrong order."], "caution": "Some of these results are doubtful; see the notes after them.", "values": {"sites": {"N": {"Vzz_1e21_V_per_m2": -0.16, "asymmetry": 0.9, "isotope": "14N", "quadrupole_coupling_size_MHz": 0.08, "highest_NQR_line_MHz": 0.078}, "H1": {"Vzz_1e21_V_per_m2": 3.1, "asymmetry": 0.0, "isotope": "2H", "quadrupole_coupling_size_MHz": 0.214, "highest_NQR_line_MHz": 0.161}, "H2": {"Vzz_1e21_V_per_m2": 2.91, "asymmetry": 0.0, "isotope": "2H", "quadrupole_coupling_size_MHz": 0.201, "highest_NQR_line_MHz": 0.151}, "Re": {"Vzz_1e21_V_per_m2": -10.7, "asymmetry": 0.82, "Vzz_axis": "at 39° to its shortest bond (to Cl)", "isotope": "187Re", "quadrupole_coupling_size_MHz": 503, "highest_NQR_line_MHz": 137}, "Cl1": {"Vzz_1e21_V_per_m2": 13.3, "asymmetry": 0.12, "isotope": "35Cl", "quadrupole_coupling_size_MHz": 26.2, "highest_NQR_line_MHz": 13.1}, "Cl2": {"Vzz_1e21_V_per_m2": 13.0, "asymmetry": 0.34, "isotope": "35Cl", "quadrupole_coupling_size_MHz": 25.7, "highest_NQR_line_MHz": 13.1}, "Cl3": {"Vzz_1e21_V_per_m2": 14.3, "asymmetry": 0.04, "isotope": "35Cl", "quadrupole_coupling_size_MHz": 28.3, "highest_NQR_line_MHz": 14.2}}}, "structure": {"cell": {"a": 11.512, "b": 6.062, "c": 11.769, "beta": 100.63}, "sites": [["N", "4e", 0, 0.1007, 0.25], ["H", "8f", 0.0278, -0.0029, 0.8207], ["H", "8f", 0.0688, 0.1978, 0.2348], ["Re", "4c", 0.25, 0.25, 0], ["Cl", "8f", 0.0775, 0.397, 0.8958], ["Cl", "8f", 0.1475, 0.0635, 0.5348], ["Cl", "8f", 0.21, 0.4134, 0.1677]], "relaxed_in": "r²SCAN+rVV10", "starting_structure": "a guess, made by putting other elements into another crystal's structure, and relaxing or resizing it with learned potentials"}, "ground_state": {"method": "r²SCAN+rVV10", "program": "dft", "energy_above_hull_meV_per_atom": 1, "magnetic_order": "ferromagnetic", "kind_of_order_is_decided_in_this_method": false}, "notes_on_the_results": {"notes": ["At Re, a coarser mesh of k-points changes the gradient by 6%.", "By Löwdin's projections, Re's d orbitals hold 5.22 electrons, and dxy + dx²−y² − (dxz + dyz)/2 − dz² is −0.14, with z along the axis of Vzz. These counts move charge from anions to cations, so they compare only between sites with like neighbours, and to about 0.03 electron. A positive imbalance makes Vzz more positive, but uneven p orbitals, which aren't counted, often outweigh it.", "At N, H1, H2, Cl1, Cl2 and Cl3, a coarser mesh of k-points may change the gradient by up to a quarter, or by 0.04 × 10²¹ V/m² where it is small.", "Where the asymmetry is near 1, Vzz's sign and axis say little.", "The remaining notes are on the crystal's structure and ground state.", "The magnetic order is undecided, since the lowest states are too close to rank with confidence.", "The ground state's Fermi level lies about 0.3 eV below a gap of about 0.7 eV, with 2 holes between them for every 24 atoms."]}, "run_times": {"this_property": ["r²SCAN+rVV10 single point with electric field gradients, 2 runs (24 atoms, spin-polarised, 800 eV cutoff): 3.3 min (256 k-points) and 6.8 min (540 k-points) on 16 vCPUs (Intel Xeon).", "r²SCAN+rVV10 single point (24 atoms, 256 k-points, spin-polarised): 74 s on 16 vCPUs (Intel Xeon).", "Together these used 3.0 vCPU-hours."]}}